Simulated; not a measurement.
{"formula": "Sr6Pd2PtN", "space_group": "P2_1/c", "property": "Bader charges", "method": {"name": "r²SCAN, with Bader's analysis of the density", "program": "our DFT code", "known_error": "In our tests on over 100 crystals, our DFT code's and VASP's mean charges of an element differed by 0.01 e in the median, and by about 0.3 e at most, in perchlorates, where our DFT code's match a calculation with all the electrons."}, "notes": ["A Bader charge is not an oxidation state: in a salt it's usually smaller, and in an alloy it also counts how the atoms share the space.", "Our own script averages the atoms' charges, and gives any maximum of the density on a bond between two like atoms of a non-metal or metalloid to those atoms.", "Electrons between the atoms, as in an electride, count as an atom's unless the density has a maximum there.", "The values leave out spin–orbit coupling."], "structure": {"cell": {"a": 7.173, "b": 7.868, "c": 12.569, "beta": 123.58}, "sites": [["Sr", "4e", 0.1407, 0.1684, 0.4414], ["Sr", "4e", 0.2748, 0.7042, 0.4359], ["Sr", "4e", 0.3941, 0.0447, 0.2679], ["Pd", "4e", 0.2084, 0.0955, 0.7446], ["Pt", "2a", 0, 0, 0], ["N", "2d", 0.5, 0, 0.5]], "relaxed_in": "r²SCAN", "starting_structure": "a calculated one from the Alexandria database"}, "values": {"mean_charges_e": {"Sr": 1.28, "Pd": -1.86, "Pt": -1.93, "N": -2.02}, "mean_basin_volumes_Å3": {"Sr": 22.4, "Pd": 47.0, "Pt": 44.1, "N": 22.9}}, "ground_state": {"method": "r²SCAN", "program": "our DFT code", "energy_above_hull_meV_per_atom": 87, "magnetic_order": "none"}, "run_times": {"this_property": ["Our DFT code, r²SCAN single point with Bader charges (20 atoms, 160 k-points): 56 s on 16 vCPUs (Intel Xeon)."]}}